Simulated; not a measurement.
{"formula": "Pd2Au2In3", "space_group": "Cmmm", "property": "orbital make-up of the electronic states", "method": {"name": "r²SCAN, with Löwdin's projections of the states", "program": "our DFT code", "known_error": "In our tests on 61 crystals, our DFT code and VASP agreed within 0.05 eV on a centre and 1 point on a share nine times in ten, but another choice of orbitals often changes a share by 10 to 60% of itself, and typically moves a centre by 0.1 eV, or by 0.3 for an early metal's d and 0.7 for a metal's p."}, "notes": ["Our DFT code projects the states on free atoms' orbitals, made orthogonal by Löwdin's method, and our own script averages over energy, so counts and shares are approximate.", "A shell's centre is the mean energy of the middle 80% of its filled states, over all its element's atoms, and its marks are the means around their 10% and 90% points. Its count includes its share of the bonds, so a formally empty shell has one too.", "Energies are from the Fermi level, and states are counted down to −12 eV, or −17 for In 5s and In 5p. A shell may have gaps between its marks, so its centre is a mean and needn't be a level. Weight in a distant band can pull a mark far out, and the centre too.", "Densities of states are of both spins, and are converged to about 5%, except beside narrow peaks and in dips. Those at the Fermi level are averaged over about 0.1 eV, so beside a steep edge they take in its tail.", "The rest of the states lies in shells that aren't named, such as most elements' outer s, or in no orbital, as between the atoms. Most metals' empty p shells aren't projected on, so their neighbours' counts and shares take in part of that weight.", "These states are calculated without spin–orbit coupling, which would split Au 5d and In 5p."], "values": {"filled_shells": {"Pd 4d": {"electrons_per_atom": 9.4, "centre_eV": -3.32, "lower_mark_eV": -4.9, "upper_mark_eV": -2.0}, "Au 5d": {"electrons_per_atom": 9.7, "centre_eV": -4.77, "lower_mark_eV": -6.1, "upper_mark_eV": -3.2}, "In 5s": {"electrons_per_atom": 1.1, "centre_eV": -6.63, "lower_mark_eV": -9.2, "upper_mark_eV": -1.5}, "In 5p": {"electrons_per_atom": 2.2, "centre_eV": -4.08, "lower_mark_eV": -7.9, "upper_mark_eV": -0.7}}, "states_at_the_fermi_level_per_eV_per_atom": 0.32, "mean_states_per_eV_per_atom_in_ranges_from_the_fermi_level": {"−1.5 to 0 eV": 0.35, "−0.3 to 0 eV": 0.33, "0 to 0.3 eV": 0.31, "0 to 1.5 eV": 0.3}, "shares_at_the_fermi_level_percent": {"In 5p": 41, "Pd 4d": 17, "In 5s": 16, "Au 5d": 8, "the rest": 18}, "states_at_the_fermi_level_per_eV_per_atom_of_its_element": {"Pd 4d": 0.2, "Au 5d": 0.09, "In 5s": 0.12, "In 5p": 0.31}}, "structure": {"cell": {"a": 3.453, "b": 23.299, "c": 3.233}, "sites": [["Pd", "4i", 0, 0.0672, 0], ["Au", "4i", 0, 0.2039, 0], ["In", "2c", 0.5, 0, 0.5], ["In", "4j", 0, 0.3635, 0.5]], "relaxed_in": "r²SCAN", "starting_structure": "a calculated one from the Alexandria database"}, "ground_state": {"method": "r²SCAN", "program": "our DFT code", "energy_above_hull_meV_per_atom": 75, "magnetic_order": "none"}, "notes_on_the_results": {"notes": ["Within 1.5 eV of the Fermi level the density of states, per eV and atom and averaged over about 0.1 eV, is highest (0.40) at −0.95 eV. Within 1.5 eV of the Fermi level it is lowest (0.26) at +1.05 eV."]}, "run_times": {"this_property": ["Our DFT code, r²SCAN single point with density of states (7 atoms, 1,100 k-points, 7,220-point k-mesh for the density of states): 70 s on 16 vCPUs (Intel Xeon)."]}}